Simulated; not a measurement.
{"formula": "C8H8O2S2", "space_group": "P-1", "property": "effective masses", "method": {"name": "r²SCAN+rVV10 without spin–orbit coupling or phonons, as the bare bands' conductivity masses, averaged over each edge's carriers at 300 K", "program": "The DFT code and BoltzTraP2 26.3.1"}, "notes": ["A carrier's mass is the harmonic mean over directions.", "The distance to the next band is the least at one k-point, among the states within 0.1 eV of the edge.", "Coordinates of k are in the reciprocal axes of the conventional cell."], "caution": "The crystal's structure or ground state is in some doubt; see the notes after the results.", "values": {"electron_mass_mₑ": 3.9, "electron_masses_by_direction_mₑ": {"at 24° from a": 2.3, "at 8° from the normal to the ac plane": 5.7, "at 14° from [10−1]": 6.5}, "electron_density_of_states_mass_mₑ": 5.3, "effective_density_of_conduction_states_at_300_K_per_cm3": 3.1e+20, "conduction_bottom_at": "near k = (0.06, 0.06, 0.34)", "distance_to_the_next_conduction_band_eV": 2.73, "hole_mass_mₑ": 5.6, "hole_masses_by_direction_mₑ": {"at 5° from [101]": 3.2, "at 24° from the normal to the bc plane": 5.3, "at 3° from b": 24}, "hole_density_of_states_mass_mₑ": 7.9, "effective_density_of_valence_states_at_300_K_per_cm3": 5.6e+20, "valence_top_at": "near k = (−0.16, 0.22, 0.09)", "distance_to_the_next_valence_band_eV": 0.28}, "structure": {"cell": {"a": 3.819, "b": 5.674, "c": 9.432, "alpha": 85.8, "beta": 79.73, "gamma": 87.53}, "sites": [["C", "2i", 0.0541, 0.4675, 0.3494], ["C", "2i", 0.146, 0.3191, 0.5888], ["C", "2i", 0.187, 0.2967, 0.4355], ["C", "2i", 0.2877, 0.1889, 0.123], ["H", "2i", 0.1182, 0.0483, 0.1783], ["H", "2i", 0.3344, 0.1406, 0.395], ["H", "2i", 0.3103, 0.1858, 0.0064], ["H", "2i", 0.4493, 0.8312, 0.8477], ["O", "2i", 0.2746, 0.1716, 0.6695], ["S", "2i", 0.0891, 0.4736, 0.1651]], "relaxed_in": "r²SCAN+rVV10", "starting_structure": "a measured one from the Crystallography Open Database"}, "ground_state": {"method": "r²SCAN+rVV10", "program": "dft", "energy_above_hull_meV_per_atom": 216, "magnetic_order": "none"}, "notes_on_the_results": {"notes": ["The remaining notes are on the crystal's structure and ground state.", "Its volume ends 8% smaller than in the measured structure from which it began. The calculation leaves out thermal and zero-point expansion.", "In our tests on crystals of molecules, so narrow a gap in r²SCAN+rVV10 was typically 25 to 40% narrower than HSE06's, which may itself be too narrow."], "on_the_method": {"known_error": "We have no test on crystals of molecules or on bands as narrow as its electrons' and holes', whose masses depend strongly on the functional, and whose real carriers often hop as small polarons."}}, "run_times": {"this_property": ["r²SCAN+rVV10 single point with band energies, 6 runs (20 atoms, 48 k-points): from 4 s (bands at 2 k-points) to 11 s (bands at 320 k-points) on 16 vCPUs (AMD EPYC), summing to 43 s.", "BoltzTraP2, band interpolation and Boltzmann transport (20 atoms, 3 bands, 557 irreducible k-points): 10 s on 4 vCPUs (AMD EPYC).", "Together these used 12 vCPU-minutes."]}}